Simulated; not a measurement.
{"formula": "LaYAu2Bi4", "space_group": "P4mm", "property": "optical response and colour of a metal", "method": {"name": "r²SCAN+rVV10", "program": "dft", "known_error": "In our tests on 21 metals, its reflectance near 633 nm missed the measured one by 4 percentage points in the median, but by 19 to 28 in copper, TiN and AuAl₂, and in an earlier test by 38 in VN."}, "notes": ["The spectrum is that of independent particles, without local fields or spin–orbit coupling. The free electrons' damping isn't calculated, but taken as 0.1 eV. The transitions between bands are smeared by 0.1 eV, and their lifetimes, which would smooth peaks and dips, are left out.", "A reflectance is a flat surface's at normal incidence, and the colour is that of its mirror reflection in daylight. They and ε are means over polarisations. The film is free-standing and has that mean ε, and the sunlight is AM1.5G. The sphere is far smaller than the wavelength, and a value for a range is a mean over photon energy.", "r²SCAN+rVV10 puts the filled d bands of Au too high, so any transitions from them begin too low, in a true metal by some tenths of an eV. r²SCAN+rVV10 misplaces the f levels of La, so the transitions from or to them are unreliable.", "The lowest plasmon is taken as the first energy at which ε₁ rises through zero with an ε₂ under 2, or under 5 if that zero is sharp. The strongest peak of energy loss can lie far higher. Over 8 eV ε₁ often grazes zero, so the plasmon can be many eV wide, and another zero could have counted. Its energy hasn't been tested against measurement."], "structure": {"cell": {"a": 4.631, "c": 9.942}, "sites": [["La", "1a", 0, 0, 0], ["Y", "1b", 0.5, 0.5, 0.4702], ["Au", "2c", 0.5, 0, 0.2497], ["Bi", "1a", 0, 0, 0.4325], ["Bi", "1b", 0.5, 0.5, 0.0596], ["Bi", "2c", 0.5, 0, 0.7311]], "relaxed_in": "r²SCAN+rVV10", "starting_structure": "a calculated one from the Open Quantum Materials Database"}, "values": {"unscreened_plasma_energy_of_free_electrons_eV": 4.39, "least_unscreened_plasma_energy_over_polarisations_eV": 2.96, "polarisation_of_plasmon_and_onset": "across c", "lowest_plasmon_eV": 12.27, "interband_onset_eV": null, "reflectance_percent": {"450 nm": 61, "550 nm": 63, "633 nm": 63, "650 nm": 63}, "permittivity_at_633_nm": {"ε1": -4.9, "ε2": 26}, "interband_ε2": {"0.5 eV": 80, "0.75 eV": 39, "1 eV": 24, "1.25 eV": 26, "1.5 eV": 32, "2 eV": 25, "3 eV": 14, "5 eV": 6.6}, "plasmonic_quality_−ε1/ε2_at_633_nm": 0.19, "colour_CIELAB": {"L*": 83, "a*": -1, "b*": 2, "C*": 2}, "sunlight_absorbed_by_an_opaque_piece_percent": 37, "daylight_through_a_10_nm_film_percent": 18, "width_of_hyperbolic_range_eV": 0.0, "absorption_of_a_small_sphere_in_water_um2_per_um3": {"400 to 700 nm": 14, "700 to 1350 nm": 4.0}, "mean_interband_ε2_from_800_to_2500_nm": 34}, "ground_state": {"method": "r²SCAN+rVV10", "program": "dft", "energy_above_hull_meV_per_atom": 58, "magnetic_order": "none"}, "notes_on_the_results": {"notes": ["The free electrons' plasma energy is 4.39 eV (5.0 across c and 3.0 along c). The plasmon is given for light polarised across c, where the crystal conducts best. With the transitions between bands, the lowest plasmon lies at 12.27 eV, where that polarisation's ε₁ rises through zero and ε₂, with the free electrons' part, is 0.84.", "Up to 8 eV, the mean ε₂ of the transitions between bands has a local peak of 31 at 1.5 eV. For light polarised across c, the ε₂ of the transitions between bands is already over 1 at 0.3 eV, the lowest energy that is looked at, so no onset is given. A clear window, in which it stays under 1 just above the plasmon, is looked for only where the plasmon lies under 5 eV.", "At 633 nm, by axis, ε is −11 + 25i across c and 7.0 + 28i along c. Depending on the polarisation, it reflects 66% across c and 56% along c, a contrast of 10 points.", "The absorption of a small sphere of it in water has no strong, clear peak between 0.5 and 5 eV, but rises to 79 μm² per μm³ by 5 eV. The sphere's plasmon needs ε₁ near −3.5 and a small ε₂.", "From 0.61 eV to 2.41 eV, ε₁ is negative for one polarisation and positive for another. But to count as hyperbolic it has to be larger in size than ε₂ in both, and no such range is 0.05 eV wide. Within that stretch it comes nearest at 1.00 eV, where ε is −22 + 30i across c and 13 + 18i along c."]}, "run_times": {"this_property": ["r²SCAN+rVV10 single point with independent-particle optics (8 atoms, 294 k-points, 147-point k-mesh for the optics, 138 bands, k·p interpolation between the k-points): 83 s on 4 vCPUs (AMD EPYC)."]}}